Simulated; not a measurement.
{"formula": "ScInO3", "space_group": "R-3", "property": "point defect", "of": {"defect": "Mg on Sc's site"}, "method": {"name": "r²SCAN supercell at one k-point, searched from several starting structures in PBEsol, relaxed in VASP, given its energies by single points in our DFT code, corrected for its size, and set against HSE06's band edges", "program": "VASP 6.6.1 for the supercells' structures, with our DFT code for their energies, our DFT code for the band edges and the permittivity, and pydefect 0.10.1 for the correction", "known_error": "Twenty-four acceptors' levels were 0.26 eV from measured ones on average, and mostly too deep, and localised holes were up to 0.8 eV too deep; formation energies were 0.5 eV off for Schottky and Frenkel pairs, nearly all in halides, and a like calculation of neutral oxygen vacancies was 0.8 eV off. All those tests but the oxygen vacancies' had VASP's energies for the supercells, and not our DFT code's. The cells weren't relaxed again in our DFT code, which would usually change the energies only slightly. A capture's relaxation and emission peak are more sensitive to that."}, "notes": ["Charges from +3 to −1 were calculated, in a supercell of 60 atoms whose images lie 9.6 Å apart. There, at one mean-value k-point, away from Γ, VASP relaxed 14 defect structures with PBEsol, and then, with r²SCAN, the best at each charge that the defect held. A relaxation stops, often at its first step in the second functional, once it is predicted to gain under 4 meV more in the first or 8 meV in the second, and that gain is counted. One that runs out of steps may have up to 50 meV left. The size correction (after Kumagai and Oba) uses a static permittivity of 14.4 to 16.0 by axis.", "The remaining notes are on the crystal's structure and ground state.", "The gap in r²SCAN is typically 20 to 30% too narrow, by our tests."], "caution": "Some of these results are doubtful; see the notes after them.", "values": {"host_band_gap_eV": 4.88, "stable_charges": null, "transition_levels": [{"charges": "+2/+1", "above_valence_band_eV": null, "below_conduction_band_eV": null}, {"charges": "+1/0", "above_valence_band_eV": null, "below_conduction_band_eV": null}, {"charges": "0/-1", "above_valence_band_eV": 1.0, "below_conduction_band_eV": 3.88, "kind": "hole localised at the defect"}], "formation_energy_with_fermi_level_at_valence_band_top_eV": {"+2": null, "+1": null, "0": 1.86, "-1": 2.86}, "formation_energy_with_fermi_level_in_mid_gap_eV": 0.42, "growth_for_these_energies": {"favours_the_defect": "most", "chemical_potentials_from_elements_at_0_K_eV": {"Mg": -4.85, "Sc": -7.99}, "in_equilibrium_with": ["the phases into which the crystal would decompose, in its place", "O₂ gas at 1000 K and 1 bar", "solid Sc₂O₃ from the Materials Project", "solid MgO from the Materials Project"]}, "unpaired_electrons": {"+2": null, "+1": 0, "0": 1, "-1": 0}, "capture_of_a_carrier": {"charge_before": 0, "captures": "electron", "zero_phonon_line_eV": 3.88, "relaxation_energy_eV": 1.07, "mean_phonon_energy_meV": 50, "huang_rhys_factor": 21.3, "classical_barrier_to_nonradiative_capture_eV": 1.85, "emission_peak_if_radiative_eV": 2.81, "emission_width_at_300_K_eV": 0.63}}, "structure": {"cell": {"a": 5.418, "c": 14.408}, "sites": [["Sc", "6c", 0, 0, 0.1455], ["In", "6c", 0, 0, 0.3579], ["O", "18f", 0.0082, 0.3029, 0.7519]], "relaxed_in": "r²SCAN", "starting_structure": "a calculated one from the Open Quantum Materials Database"}, "ground_state": {"method": "r²SCAN", "program": "our DFT code", "energy_above_hull_meV_per_atom": 37, "magnetic_order": "none"}, "notes_on_the_results": {"notes": ["Aligned by the mean electrostatic potential, HSE06's valence-band top lies 0.70 eV below r²SCAN's, and its conduction-band bottom 0.27 eV above r²SCAN's, whose gap is 3.91 eV with the supercell's settings. Unless it is said below, a deep level stays put while those edges move, so its depth changes by that edge's shift.", "The formation energies and levels are from single points in our DFT code with r²SCAN, at the same k-point, on the structures that VASP relaxed: the perfect cell's and the defect's at charges of +3, +2, +1, 0 and −1, and also as the trapped hole distorts it. The elements' energies are our DFT code's too, as the chemical potentials are. The structures, the spins, the orbitals that decide which states count and the relaxation that follows a capture are VASP's. So are r²SCAN's own gap and band edges above, and the energy by which the perfect crystal traps a carrier, which therefore compares only roughly with the energies here.", "At the level (0/−1) the hole is localised on a single O (one with 2 In, 1 Mg and 1 Sc neighbours). Its energy is taken from the orbital that it empties, in the distorted cell with that orbital filled, since r²SCAN would spread it out, and moves with the valence-band top from r²SCAN to HSE06.", "At a charge of −1, it has 6 O at 2.07 to 2.21 Å, where Sc had 6 O at 2.07 to 2.19 Å. At a charge of +2, with one unpaired electron and 84% of the atoms' spin on two O, it has 6 O at 1.91 to 2.27 Å, where Sc had 6 O at 2.07 to 2.19 Å, and lies 0.5 Å off the site, and 2 O atoms have moved 0.7 to 0.8 Å towards the defect's site, and two O have formed a bond of 1.38 Å. At a charge of 0 the defect has the localised hole. 73% of its orbital is on one O. The O's bond to Mg, of 2.08 Å, lengthens by 0.02 Å, its 2 bonds to In, of 2.10 to 2.24 Å, lengthen by between 0.07 and 0.23 Å, and its bond to Sc, of 2.15 Å, lengthens by 0.19 Å.", "These energies put the crystal 37 meV per atom above its competing phases of other formulas, so it is taken as level with them, which narrows the chemical potentials' range or fixes them.", "At a charge of 0 the defect can capture an electron from the conduction-band bottom, which frees 3.88 eV. The atoms then move, by 2.2 amu^½ Å in mass-weighted distance, and give 1.07 eV to phonons, so the emission peaks at 2.81 eV. Of that relaxation, 0.36 eV is the correction for the cell's size, mostly for the ions' polarisation beyond it. The motion and its forces are only those within the cell. By the forces that set off that motion, the phonons' mean energy is 50 meV, and so the Huang–Rhys factor is 21. That makes the band 0.55 eV wide at half its height in the cold, and 0.63 eV at 300 K. The two states' parabolas cross 1.8 eV up, which is the classical barrier to capture without light. Any error in HSE06's gap passes into these energies. Stiff modes rule the phonons' mean energy, so the Huang–Rhys factor is a lower bound. In our tests in GaN, this method's emission peaks were 0.15 to 0.9 eV too low.", "The closed shell at a charge of +1 came out unstable beside a stable open one, from whose structure it wasn't started. So a lower form or spin of it may have been missed, and its energy and levels aren't settled. By this method a hole also traps itself in the perfect crystal, by 0.43 eV, so no more than the rest of its depth binds it to the defect.", "These numbers aren't settled, and are only for information. With the Fermi level at the valence-band top, the formation energy came out at 2.07 eV at a charge of +1.", "O₂ is taken as no richer than at 1000 K and 1 bar, and all else is at 0 K. With the Fermi level less than 2.02 eV below the conduction-band bottom its energy is below zero, so it would form until it had pushed the Fermi level back.", "Its structure at a charge of +1 isn't described here, and may differ by bonds that are broken or made. Only the nearest neighbours are listed, so longer bonds may be left out. HSE06 often makes so wide a gap too narrow, by a few tenths of an eV or, in the widest, by over 2 eV, so levels may lie further from one edge or both than is given, and one just inside the true gap may be missed. The edges' error also passes into the formation energies of charged states, and of those with a shallow or localised carrier.", "With two or more holes, this defect may have a lower structure than the search found, since two O atoms can then bond, and not every pair was tried. So the values that this is likeliest to change aren't given, and the others are for the structures that were found."]}, "run_times": {"this_property": ["Our DFT code, r²SCAN single point, 8 runs: from 6 s (10 atoms, 98 k-points) to 1.7 min (60 atoms, 1 k-point, spin-polarised) on 4 vCPUs (Intel Xeon), summing to 5.8 min.", "Our DFT code, HSE06 single point with band energies (10 atoms, 50 k-points, bands at 2 k-points): 25 s on 16 vCPUs (AMD EPYC).", "Our DFT code, r²SCAN single point with band energies, 2 runs (10 atoms, 196 k-points): 4 s (bands at 4 k-points) and 20 s (bands at 16 k-points) on 4 vCPUs.", "Our DFT code, r²SCAN DFPT Γ-point phonons, permittivity and Born charges with their ground state (10 atoms, 98 k-points, further k-points of its own for the field's response): 34 s on 4 vCPUs (Intel Xeon Platinum 8488C).", "pydefect, finite-size charge corrections, 23 runs: 2 to 3 s each on 4 vCPUs, summing to 52 s.", "Its runs, timed or not, include those on the perfect crystal, and any on an element, but not those behind its hull of competing phases."]}}